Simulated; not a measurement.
{"material": "ErS on ZnO(10-10)", "family": "contacts to zinc oxide and gallium oxide", "design": {"semiconductor": "ZnO", "face": "(10-10)", "contact": "ErS"}, "name": "ErS on ZnO(10-10)", "semiconductor": "ZnO", "semiconductor_face": "(10-10)", "contact": "ErS", "contact_structure": "relaxed from COD 1527342", "contact_space_group": "Fm-3m", "spin": "none, so any magnetic order is left out", "terminating_element": null, "segregated_element": null, "method": "Periodic cells of alternating semiconductor and contact, each with two interfaces and its own orientation of the contact, which takes the strain. The learned potential PET-MAD chose each cell's endings and arrangement. Our DFT code then relaxed all but the semiconductor's middle in r²SCAN (PAW, 480 eV). A barrier joins r²SCAN's Fermi level to the bulk's HSE06 band edges through the electrostatic potential in that middle, with spin–orbit coupling in the valence edge. It and the interface energy are means of the cell's two interfaces. The interface energy is against the bulk semiconductor and the strained contact, whose strain energy is the learned potential's, at the chemical potentials given, which are in the middle of any range that is left free, and against the pure element for any added atoms. That with no reservoir has each cell at the potentials that favour it least, of those that the two crystals allow. A relaxation has settled once its forces are under 0.12 eV/Å and the next step promises under 0.03 eV, or once they are under 0.35 eV/Å and two steps have gained under 0.03 eV.", "check_against_measurements": {"summary": "This method failed its comparison with measurements on such contacts. Against published electron barriers of 28 contacts on ZnO and β-Ga₂O₃, it was 0.57 eV off (root mean square), and 0.28 eV too low on average. The difference between two contacts was 0.75 eV off, which is worse than the 0.25 eV of predicting none, as it makes barriers vary with the metal far more than measured ones do. Compounds and interface energies are unchecked. That comparison came before the search was made to favour stoichiometric faces, and a rerun of most of its cases was still worse than predicting none. The calculated gaps of ZnO and β-Ga₂O₃ are only 2.50 and 4.19 eV, against a measured 3.35 (as quoted in Allen's thesis, University of Canterbury, 2008) and 4.88 (as quoted by Mock et al., Physical Review B 96, 245205, 2017), so hole barriers are probably too low. So these values are this method's, and aren't known to be a real contact's.", "properties": {}}, "known_limit": "Where our DFT code holds a lanthanide's 4f shell in the core, it uses pslibrary's PAW files with an added f projector. That projector was set by agreement with VASP, so a repeat in VASP isn't wholly independent.", "notes": ["the 4f electrons of Er are held in the core, as for a trivalent atom", "every interface is clean and at 0 K; the search lets the outer 3 to 4 Å of each crystal mix, which for a reactive metal can take up most or all of the contact, as that may be only 11 Å thick", "the search is short and can miss the lowest arrangement, and the barriers have no image lowering or band bending", "the k-mesh is shifted to leave out the zone's centre, so states at a band's very edge aren't sampled; a negative barrier means that the Fermi level lies in the band, and its size is rough", "VASP supplied the band edges' small steps from the k-mesh to the true extrema, and the spin–orbit shift", "the learned potential was given Y in place of Er", "in choosing the cells, any more or less O than a stoichiometric face has was priced at whichever end of the semiconductor's range of chemical potentials favours it least"], "caution": "Some of these results are doubtful; see the notes after them.", "electron_barrier_eV": -0.18, "hole_barrier_eV": 2.68, "hse06_band_gap_eV": 2.5, "interface_energy_J_per_m2": -2.91, "interface_energy_with_no_reservoir_J_per_m2": -1.03, "values_are": "means over the cells", "cells_without_a_result": 0, "barrier_standard_error_eV": 0.27, "barrier_standard_error_is": "from the 0.27 eV by which such a contact's cells usually scatter", "chemical_potentials_against_the_elements_eV": {"Zn": -1.64, "O": -1.64, "Er": -2.24, "S": -2.24}, "cells": [{"contact_face": "(311)", "contact_strains_percent": [-2.8, -5.4], "area_angstrom2": 67.7, "formula": "Er23O66S21Zn59", "electron_barrier_eV": -0.18, "hole_barrier_eV": 2.68, "interface_energy_J_per_m2": -2.91, "rough_electron_barriers_at_the_semiconductors_upper_and_lower_faces_from_the_field_in_its_middle_eV": [-0.42, 0.05], "k_mesh": [4, 4, 1], "largest_force_eV_per_angstrom": 0.046, "relaxation_settled": true, "thickest_mixed_layer_angstrom": 2.3, "contact_atoms": 44, "contact_atoms_over_3.6_angstrom_from_the_semiconductors": 24, "structure_from_the_learned_potential": {"lattice_angstrom": [[-6.478, 0.0, 0.0], [-3.239, -10.451, 0.0], [0.26, 2.256, 36.562]], "species": ["S", "S", "S", "Er", "Er", "S", "S", "S", "Er", "O", "O", "Er", "Er", "O", "O", "Zn", "Zn", "O", "O", "O", "Zn", "Zn", "O", "Zn", "O", "Zn", "Zn", "Zn", "O", "O", "Zn", "O", "O", "Zn", "O", "O", "O", "O", "Zn", "Zn", "Zn", "Zn", "Zn", "O", "Zn", "O", "Zn", "O", "Zn", "O", "Zn", "O", "Zn", "O", "Zn", "O", "Zn", "O", "Zn", "O", "Zn", "O", "Zn", "O", "Zn", "O", "Zn", "O", "Zn", "O", "Zn", "O", "Zn", "O", "Zn", "O", "Zn", "O", "Zn", "O", "Zn", "O", "Zn", "O", "Zn", "O", "Zn", "O", "Zn", "O", "Zn", "O", "Zn", "O", "Zn", "O", "Zn", "O", "Zn", "O", "Zn", "O", "Zn", "O", "Zn", "O", "Zn", "Zn", "Zn", "Zn", "O", "O", "O", "O", "O", "Zn", "Zn", "O", "O", "O", "Zn", "Zn", "Zn", "Zn", "Zn", "O", "O", "O", "O", "Er", "O", "O", "Zn", "O", "O", "Er", "Er", "Zn", "O", "Er", "S", "S", "S", "Er", "Er", "S", "S", "S", "Er", "Er", "Er", "S", "S", "S", "Er", "Er", "Er", "S", "S", "S", "Er", "Er", "Er", "S", "S", "S", "Er", "Er", "Er"], "cartesian_positions_angstrom": [[-2.577, -4.735, -14.968], [-3.549, -1.421, -14.861], [-7.982, -8.232, -14.688], [-5.751, -9.609, -13.608], [-7.723, -5.988, -12.957], [-5.021, -7.062, -13.187], [-6.146, -3.841, -12.871], [-0.185, -0.39, -13.04], [-2.038, -2.492, -12.234], [-3.033, -0.327, -11.932], [-2.498, -4.678, -11.796], [-4.652, -5.176, -10.71], [-4.907, -0.251, -10.716], [-1.573, -2.01, -10.206], [-4.73, -2.32, -10.256], [-5.03, -10.43, -10.171], [-8.125, -5.626, -9.948], [-4.873, -7.169, -10.051], [-3.318, -9.837, -9.478], [-6.464, -4.68, -9.416], [-6.668, -7.717, -9.471], [-3.136, -7.792, -9.419], [-6.662, -9.774, -9.339], [-6.432, -2.736, -9.302], [-3.174, -4.666, -9.153], [-3.147, -2.717, -9.151], [-0.024, 0.016, -7.513], [-6.443, -5.274, -7.462], [-6.458, -1.98, -7.51], [-6.514, -7.241, -7.509], [-6.521, -10.41, -7.444], [-3.226, -7.282, -7.478], [-3.214, -1.946, -7.405], [-3.237, -5.323, -7.304], [-4.872, -9.833, -6.574], [-1.578, -4.598, -6.534], [-4.868, -4.592, -6.523], [-8.148, -9.842, -6.543], [-4.883, -7.846, -6.581], [-4.857, -2.608, -6.511], [-8.093, -7.86, -6.519], [-1.577, -2.616, -6.501], [-1.613, -5.227, -4.649], [-8.097, -7.204, -4.672], [-4.864, -5.239, -4.639], [-4.86, -7.217, -4.701], [-8.101, -10.446, -4.652], [-4.859, -1.973, -4.667], [-4.857, -10.431, -4.672], [-1.614, -1.965, -4.664], [-3.239, -7.831, -3.74], [-3.239, -9.811, -3.74], [-6.478, -7.831, -3.74], [-6.478, -9.811, -3.74], [-6.478, -2.605, -3.74], [-6.478, -4.585, -3.74], [-3.239, -2.605, -3.74], [-3.239, -4.585, -3.74], [-6.478, -5.218, -1.87], [-6.478, -7.198, -1.87], [-3.239, -5.218, -1.87], [-3.239, -7.198, -1.87], [-6.478, -10.444, -1.87], [-3.239, -1.973, -1.87], [-3.239, -10.444, -1.87], [-6.478, -1.973, -1.87], [-8.097, -7.831, -0.935], [-8.097, -9.811, -0.935], [-4.858, -7.831, -0.935], [-4.858, -9.811, -0.935], [-4.858, -2.605, -0.935], [-4.858, -4.585, -0.935], [-1.619, -2.605, -0.935], [-1.619, -4.585, -0.935], [-4.858, -5.218, 0.935], [-4.858, -7.198, 0.935], [-1.619, -5.218, 0.935], [-8.097, -7.198, 0.935], [-4.858, -10.444, 0.935], [-1.619, -1.973, 0.935], [-8.097, -10.444, 0.935], [-4.858, -1.973, 0.935], [-6.478, -7.831, 1.87], [-6.478, -9.811, 1.87], [-3.239, -7.831, 1.87], [-3.239, -9.811, 1.87], [-3.239, -2.605, 1.87], [-3.239, -4.585, 1.87], [-6.478, -2.605, 1.87], [-6.478, -4.585, 1.87], [-3.239, -5.218, 3.74], [-3.239, -7.198, 3.74], [-6.478, -5.218, 3.74], [-6.478, -7.198, 3.74], [-3.239, -10.444, 3.74], [-6.478, -1.973, 3.74], [-6.478, -10.444, 3.74], [-3.239, -1.973, 3.74], [-4.86, -7.831, 4.656], [-4.862, -9.808, 4.657], [-8.092, -7.822, 4.657], [-8.095, -9.799, 4.646], [-1.612, -2.611, 4.651], [-1.62, -4.592, 4.701], [-4.865, -2.615, 4.641], [-4.86, -4.594, 4.692], [-4.868, -0.017, 6.459], [-1.626, -0.022, 6.477], [-4.882, -5.261, 6.512], [-8.088, -5.251, 6.527], [-8.056, -7.222, 6.578], [-4.897, -2.004, 6.559], [-1.58, -2.012, 6.581], [-4.855, -7.231, 6.579], [-3.241, -9.882, 7.357], [-3.245, -2.596, 7.35], [-3.214, -7.865, 7.425], [-6.495, -9.842, 7.419], [-3.256, -4.615, 7.455], [-6.478, -4.661, 7.522], [-6.454, -7.853, 7.537], [-6.462, -2.608, 7.564], [-3.278, -0.246, 9.13], [-3.313, -10.067, 9.272], [-3.378, -4.457, 9.336], [-3.133, -7.935, 9.395], [-3.335, -2.347, 9.382], [-6.406, -7.259, 9.49], [-6.432, -2.673, 9.578], [-6.502, -4.942, 9.688], [-1.66, -0.12, 10.128], [-8.087, -10.324, 10.231], [-4.622, -7.332, 10.459], [-4.573, -5.298, 10.636], [-1.944, -4.59, 10.623], [-7.887, -8.241, 10.767], [-1.631, -2.133, 10.869], [-4.843, -2.0, 10.89], [-2.991, -7.385, 12.07], [-3.152, -5.198, 12.384], [-6.089, -7.51, 12.868], [-7.202, -4.052, 13.182], [-1.552, -0.552, 13.196], [-3.805, -8.586, 13.674], [-5.817, -1.925, 13.78], [-8.098, -9.989, 14.722], [-3.738, -3.196, 14.807], [-2.793, -6.477, 14.996], [-6.922, -7.712, 15.484], [-1.503, -4.288, 15.757], [-2.637, -0.836, 15.637], [-6.85, -2.022, 16.467], [-4.752, -8.986, 16.422], [-5.827, -5.574, 16.623], [-9.013, -10.224, 17.367], [-3.649, -6.801, 17.57], [-4.687, -3.316, 17.395], [-2.508, -4.549, 18.363], [-3.608, -1.055, 18.279], [-7.857, -8.016, 18.279], [-1.36, -2.271, 19.054], [-5.656, -9.293, 19.091], [-6.768, -5.786, 19.228], [-4.595, -7.079, 20.19], [-5.646, -3.49, 19.984], [-0.19, -0.068, 20.002], [-3.521, -4.779, 20.983], [-4.739, -1.376, 21.34], [-2.323, -8.303, 20.99]]}, "structure_relaxed_in_r2scan": {"lattice_angstrom": [[-6.478, 0.0, 0.0], [-3.239, -10.451, 0.0], [0.269, 2.11, 36.117]], "species": ["S", "S", "S", "Er", "Er", "S", "S", "S", "Er", "O", "O", "Er", "Er", "O", "O", "Zn", "Zn", "O", "O", "O", "Zn", "Zn", "O", "Zn", "O", "Zn", "Zn", "Zn", "O", "O", "Zn", "O", "O", "Zn", "O", "O", "O", "O", "Zn", "Zn", "Zn", "Zn", "Zn", "O", "Zn", "O", "Zn", "O", "Zn", "O", "Zn", "O", "Zn", "O", "Zn", "O", "Zn", "O", "Zn", "O", "Zn", "O", "Zn", "O", "Zn", "O", "Zn", "O", "Zn", "O", "Zn", "O", "Zn", "O", "Zn", "O", "Zn", "O", "Zn", "O", "Zn", "O", "Zn", "O", "Zn", "O", "Zn", "O", "Zn", "O", "Zn", "O", "Zn", "O", "Zn", "O", "Zn", "O", "Zn", "O", "Zn", "O", "Zn", "O", "Zn", "O", "Zn", "Zn", "Zn", "Zn", "O", "O", "O", "O", "O", "Zn", "Zn", "O", "O", "O", "Zn", "Zn", "Zn", "Zn", "Zn", "O", "O", "O", "O", "Er", "O", "O", "Zn", "O", "O", "Er", "Er", "Zn", "O", "Er", "S", "S", "S", "Er", "Er", "S", "S", "S", "Er", "Er", "Er", "S", "S", "S", "Er", "Er", "Er", "S", "S", "S", "Er", "Er", "Er", "S", "S", "S", "Er", "Er", "Er"], "cartesian_positions_angstrom": [[-2.678, -4.603, -14.785], [-3.636, -1.288, -14.71], [-8.069, -8.144, -14.537], [-5.823, -9.545, -13.53], [-7.613, -5.823, -13.063], [-5.078, -7.052, -12.998], [-6.065, -3.721, -12.885], [-0.256, -0.296, -12.9], [-2.005, -2.472, -12.272], [-3.064, -0.295, -11.88], [-2.381, -4.678, -11.749], [-4.633, -5.175, -10.722], [-4.907, -0.256, -10.695], [-1.59, -2.019, -10.246], [-4.747, -2.271, -10.202], [-5.021, -10.416, -10.254], [-8.117, -5.63, -10.019], [-4.847, -7.109, -9.958], [-3.321, -9.821, -9.476], [-6.434, -4.697, -9.447], [-6.623, -7.722, -9.402], [-3.13, -7.786, -9.386], [-6.655, -9.764, -9.338], [-6.461, -2.749, -9.342], [-3.177, -4.673, -9.179], [-3.133, -2.724, -9.18], [-0.027, 0.006, -7.543], [-6.443, -5.267, -7.506], [-6.47, -1.99, -7.521], [-6.504, -7.234, -7.452], [-6.517, -10.421, -7.472], [-3.212, -7.279, -7.441], [-3.213, -1.955, -7.411], [-3.238, -5.316, -7.34], [-4.87, -9.843, -6.574], [-1.575, -4.599, -6.544], [-4.87, -4.59, -6.529], [-8.149, -9.856, -6.547], [-4.869, -7.857, -6.57], [-4.862, -2.607, -6.536], [-8.087, -7.874, -6.503], [-1.582, -2.618, -6.514], [-1.612, -5.222, -4.666], [-8.097, -7.2, -4.655], [-4.865, -5.234, -4.657], [-4.858, -7.214, -4.688], [-8.102, -10.454, -4.664], [-4.86, -1.98, -4.673], [-4.856, -10.437, -4.682], [-1.614, -1.968, -4.665], [-3.239, -7.831, -3.74], [-3.239, -9.811, -3.74], [-6.478, -7.831, -3.74], [-6.478, -9.811, -3.74], [-6.478, -2.605, -3.74], [-6.478, -4.585, -3.74], [-3.239, -2.605, -3.74], [-3.239, -4.585, -3.74], [-6.478, -5.218, -1.87], [-6.478, -7.198, -1.87], [-3.239, -5.218, -1.87], [-3.239, -7.198, -1.87], [-6.478, -10.444, -1.87], [-3.239, -1.973, -1.87], [-3.239, -10.444, -1.87], [-6.478, -1.973, -1.87], [-8.097, -7.831, -0.935], [-8.097, -9.811, -0.935], [-4.858, -7.831, -0.935], [-4.858, -9.811, -0.935], [-4.858, -2.605, -0.935], [-4.858, -4.585, -0.935], [-1.619, -2.605, -0.935], [-1.619, -4.585, -0.935], [-4.858, -5.218, 0.935], [-4.858, -7.198, 0.935], [-1.619, -5.218, 0.935], [-8.097, -7.198, 0.935], [-4.858, -10.444, 0.935], [-1.619, -1.973, 0.935], [-8.097, -10.444, 0.935], [-4.858, -1.973, 0.935], [-6.478, -7.831, 1.87], [-6.478, -9.811, 1.87], [-3.239, -7.831, 1.87], [-3.239, -9.811, 1.87], [-3.239, -2.605, 1.87], [-3.239, -4.585, 1.87], [-6.478, -2.605, 1.87], [-6.478, -4.585, 1.87], [-3.239, -5.218, 3.74], [-3.239, -7.198, 3.74], [-6.478, -5.218, 3.74], [-6.478, -7.198, 3.74], [-3.239, -10.444, 3.74], [-6.478, -1.973, 3.74], [-6.478, -10.444, 3.74], [-3.239, -1.973, 3.74], [-4.86, -7.83, 4.675], [-4.862, -9.81, 4.654], [-8.093, -7.82, 4.682], [-8.094, -9.8, 4.645], [-1.611, -2.612, 4.675], [-1.619, -4.593, 4.708], [-4.866, -2.611, 4.666], [-4.861, -4.591, 4.695], [-4.863, -0.01, 6.475], [-1.617, -0.017, 6.49], [-4.889, -5.252, 6.533], [-8.08, -5.244, 6.557], [-8.066, -7.217, 6.59], [-4.9, -2.001, 6.575], [-1.582, -2.011, 6.596], [-4.861, -7.223, 6.581], [-3.235, -9.848, 7.352], [-3.248, -2.595, 7.4], [-3.227, -7.831, 7.472], [-6.485, -9.834, 7.42], [-3.257, -4.612, 7.471], [-6.474, -4.666, 7.568], [-6.455, -7.84, 7.565], [-6.465, -2.614, 7.607], [-3.259, -0.242, 9.146], [-3.308, -10.011, 9.282], [-3.358, -4.481, 9.367], [-3.194, -7.912, 9.443], [-3.34, -2.37, 9.428], [-6.442, -7.215, 9.478], [-6.429, -2.695, 9.605], [-6.465, -4.943, 9.734], [-1.617, -0.208, 10.078], [-8.068, -10.265, 10.201], [-4.667, -7.33, 10.584], [-4.555, -5.283, 10.682], [-1.906, -4.651, 10.622], [-7.899, -8.203, 10.74], [-1.621, -2.164, 10.876], [-4.873, -1.931, 10.866], [-2.916, -7.383, 12.083], [-3.095, -5.235, 12.367], [-6.006, -7.493, 12.768], [-7.178, -3.988, 13.124], [-1.465, -0.516, 13.128], [-3.743, -8.568, 13.675], [-5.772, -1.902, 13.758], [-8.035, -9.973, 14.634], [-3.696, -3.155, 14.741], [-2.697, -6.449, 14.898], [-6.887, -7.712, 15.441], [-1.487, -4.27, 15.674], [-2.598, -0.82, 15.523], [-6.842, -2.012, 16.345], [-4.719, -8.99, 16.286], [-5.804, -5.547, 16.443], [-9.034, -10.226, 17.224], [-3.674, -6.786, 17.369], [-4.722, -3.323, 17.275], [-2.54, -4.554, 18.197], [-3.632, -1.061, 18.105], [-7.899, -8.016, 18.087], [-1.387, -2.274, 18.862], [-5.687, -9.284, 18.871], [-6.798, -5.799, 18.986], [-4.639, -7.082, 19.94], [-5.75, -3.553, 19.824], [-0.299, -0.062, 19.781], [-3.594, -4.79, 20.732], [-4.721, -1.342, 20.783], [-2.39, -8.332, 20.709]]}}], "notes_on_the_results": {"notes": ["in cell 1 one or more of the contact's atoms have at least four O neighbours, as in their oxide, which the mixed layer's thickness can miss; the barrier is that of this reacted interface", "in cell 1 the two interfaces together hold much more O than the semiconductor's formula gives, as the search could add and remove atoms; a real contact with less O to draw on could have another barrier", "at electron barriers under 0.37 eV the Fermi level is inside r²SCAN's own conduction band, whose electrons may hold the barrier up", "in its cell the two crystals have mixed, so the interface isn't abrupt: the barrier there is that of the mixed layer found, and not of the contact's own crystal and face, and the interface energy includes the heat of that reaction, as far as this thin cell and short search let it go", "the search could add or remove atoms at the chemical potentials given, as if from a reservoir, and the interface energy includes what that gained; had the two crystals been their only source, with pure elements left over, the same cells would give −1.03 J/m², or less if those elements reacted in turn"]}, "run_times": ["structure search with the learned potential PET-MAD (169 atoms): 562 s on 16 vCPUs (AMD EPYC).", "r²SCAN relaxation in our DFT code (169 atoms): 210 s on 16 vCPUs (Intel Xeon).", "r²SCAN single point in our DFT code (169 atoms): 1,385 s on 16 vCPUs (Intel Xeon)."]}